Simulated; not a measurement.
{"formula": "AgCr2S4", "space_group": "C2/m", "property": "electric field gradients and quadrupole couplings", "method": {"name": "r²SCAN", "program": "dft", "known_error": "In our tests on 74 crystals, none a known magnet or with a U, 83 quadrupole couplings lay typically 10% from the measured ones, but small ones can be far off, and in four salts with nearly degenerate d orbitals Fe's Mössbauer splittings were mostly 1.6 to 3 times too large."}, "notes": ["The gradients are for atoms at rest. Vzz is the tensor's principal value of largest size. A coupling is the size of eQVzz/h, for the isotope's tabulated quadrupole moment Q (Stone, IAEA, INDC(NDS)-0833, 2021). A site's number counts its element's sites in the structure's order.", "The gradients are those of the magnetic state, whose order, uneven filling of the orbitals or slight distortion can give a site a gradient or an asymmetry that the structure's symmetry forbids. Where it makes a site's atoms differ, the largest is given. An NQR line leaves out the hyperfine field of that order, which would split it.", "The remaining notes are on the crystal's structure and ground state.", "Without a U, r²SCAN can turn an insulating sulfide or selenide with moments into a metal, as r²SCAN did GaV₄S₈ in our tests, though most such metals had no gap in HSE06 either.", "r²SCAN can give a metal moments that are too large, or that the real one lacks, and can choose the wrong order."], "caution": "Some of these results are doubtful; see the notes after them.", "structure": {"cell": {"a": 13.773, "b": 3.492, "c": 5.97, "beta": 116.23}, "sites": [["Ag", "2a", 0, 0, 0], ["Cr", "4i", 0.2584, 0, 0.2721], ["S", "4i", 0.1376, 0, 0.4668], ["S", "4i", 0.3503, 0, 0.014]], "relaxed_in": "r²SCAN", "starting_structure": "a calculated one from the Alexandria database"}, "values": {"sites": {"Ag": {"Vzz_1e21_V_per_m2": -2.44, "asymmetry": 0.87}, "Cr": {"Vzz_1e21_V_per_m2": -0.82, "asymmetry": 0.41, "isotope": "53Cr", "quadrupole_coupling_size_MHz": 2.98, "highest_NQR_line_MHz": 1.53}, "S1": {"Vzz_1e21_V_per_m2": 4.36, "asymmetry": 0.01, "Vzz_axis": "at 58° to its shortest bond (to Cr)", "isotope": "33S", "quadrupole_coupling_size_MHz": 7.31, "highest_NQR_line_MHz": 3.66}, "S2": {"Vzz_1e21_V_per_m2": -3.36, "asymmetry": 0.42, "Vzz_axis": "at 69° to its shortest bond (to Cr)", "isotope": "33S", "quadrupole_coupling_size_MHz": 5.63, "highest_NQR_line_MHz": 2.9}}}, "ground_state": {"method": "r²SCAN", "program": "dft", "energy_above_hull_meV_per_atom": 47, "magnetic_order": "ferromagnetic"}, "notes_on_the_results": {"notes": ["By Löwdin's projections, S1's p orbital along the axis of Vzz holds 1.49 electrons, and the two across it 1.58 each on average; S2's p orbital along the axis of Vzz holds 1.61 electrons, and the two across it 1.55 each on average. These counts move charge from anions to cations, so they compare only between sites with like neighbours, and to about 0.03 electron. In our tests an imbalance of under 0.2 electron followed the gradient poorly.", "At Ag and Cr, a coarser mesh of k-points may change the gradient by up to a quarter, or by 0.04 × 10²¹ V/m² where it is small.", "Where the asymmetry is near 1, Vzz's sign and axis say little.", "The remaining notes are on the crystal's structure and ground state.", "Another structure of this formula, one from the Materials Project in space group Fd-3m, lies 42 meV per atom below the crystal."]}, "run_times": {"this_property": ["r²SCAN single point with electric field gradients, 2 runs (7 atoms, spin-polarised): 50 s (1,536 k-points) and 55 s (3,072 k-points) on 16 vCPUs (AMD EPYC).", "r²SCAN single point (7 atoms, 960 k-points, spin-polarised): 39 s on 16 vCPUs (AMD EPYC).", "Together these used 38 vCPU-minutes."]}}